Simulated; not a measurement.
{"formula": "AgZnVO4", "space_group": "I-4", "property": "point defect", "of": {"defect": "Al on Zn's site"}, "method": {"name": "DD-RSH-CAM supercell at one k-point, with the atoms held where r²SCAN left them after a search in PBEsol, and corrected for its size", "program": "VASP 6.6.1, with our DFT code for the band gap and the permittivities, and pydefect 0.10.1 for the correction", "known_error": "Seventeen donors' levels were 0.19 eV from measured ones on average, but the six deeper than 0.1 eV were 0.4 off and the worst 1.7."}, "notes": ["Charges from +1 to −1 were calculated, in a supercell of 56 atoms whose images lie 10.2 Å apart. There, at one mean-value k-point, away from Γ, VASP relaxed nine defect structures with PBEsol, and then, with r²SCAN, the best at each charge that the defect held. A relaxation stops, often at its first step in the second functional, once it is predicted to gain under 4 meV more in the first or 8 meV in the second, and that gain is counted. One that runs out of steps may have up to 50 meV left. The size correction (after Kumagai and Oba) uses a static permittivity of 7.2 to 9.7 by axis.", "VASP then ran DD-RSH-CAM on three of the defect's structures and on the perfect cell, with the atoms held. Those are the states that were stable in r²SCAN or might become so, and the hybrid hasn't tested any other charge. The valence-band top is the perfect cell's highest level, moved by r²SCAN's step from its k-point to the true top, and the gap of 5.6 eV is DD-RSH-CAM's by our DFT code. DD-RSH-CAM's share of exact exchange falls from 100% at short range to 26% at long range, which is the inverse of the crystal's electronic permittivity, and is half way between at 0.4 Å. Where a band edge is made of d levels whose shell isn't full, DD-RSH-CAM's gap can be far too wide: by 1 to 3 eV in the monoxides from MnO to NiO (Liu et al., 2020, J. Phys.: Condens. Matter 32, 015502). In our tests it is 0.7 eV too wide in TiO₂, whose shell is empty, and in LiCoO₂, whose cobalt has no moment, it is 6.5 eV where HSE06 gives 4.2.", "Only the nearest neighbours are listed, so longer bonds may be left out.", "The remaining notes are on the crystal's structure and ground state.", "r²SCAN puts Cu's and Ag's filled d levels too high, so such a compound's gap is typically 0.8 to 1.5 eV too narrow, and can close."], "caution": "Some of these results are doubtful; see the notes after them.", "structure": {"cell": {"a": 5.113, "c": 8.162}, "sites": [["Ag", "2a", 0, 0, 0], ["Zn", "2b", 0, 0, 0.5], ["V", "2c", 0, 0.5, 0.25], ["O", "8g", 0.1582, 0.2746, 0.3704]], "relaxed_in": "r²SCAN", "starting_structure": "a calculated one from the Alexandria database"}, "values": {"host_band_gap_eV": 5.61, "stable_charges": [1, 0], "further_charges_may_be_stable": true, "transition_levels": [{"charges": "+1/0", "above_valence_band_eV": 3.54, "below_conduction_band_eV": 2.07}]}, "ground_state": {"method": "r²SCAN", "program": "our DFT code", "energy_above_hull_meV_per_atom": 19, "magnetic_order": "none"}, "notes_on_the_results": {"notes": ["As the Fermi level rises through the gap, the defect's charge goes from +1 to 0. (+1/0) lies 3.54 eV above the valence-band top and 2.07 eV below the conduction-band bottom. No negative state was found to be stable in the gap.", "Counting from the valence-band top, the study from r²SCAN's energies, in HSE06's gap of 3.8 eV, has (+1/0) at 2.92 eV. That puts (+1/0) 0.85 eV below HSE06's conduction-band bottom. Not all of that study's levels are settled.", "At a charge of +1, it has 4 O at 1.78 Å, where Zn had 4 O at 1.94 Å. At a charge of 0, with one unpaired electron and 96% of the atoms' spin on one V, it has 4 O at 1.77 Å, where Zn had 4 O at 1.94 Å.", "At a charge of 0, DD-RSH-CAM leaves a force of 3.7 eV/Å, net of any in the perfect cell, on an atom, so that state might gain up to some tenths of an eV by relaxing.", "At a charge of −1 the extra electrons spread widely from each of the search's usual starting structures that settled in PBEsol, whose conduction band lies too low. So three distorted starting structures were relaxed again at a k-point where that band lies 0.24 eV higher. None gave a settled structure with those electrons localised in the gap. A DX centre isn't ruled out."]}, "run_times": {"this_property": ["Our DFT code, r²SCAN DFPT permittivity and Born charges with their ground state (7 atoms, 128 k-points, further k-points of its own for the field's response): 15 s on 4 vCPUs (Intel Xeon).", "Our DFT code, RPA@r²SCAN dielectric matrix at one q-point with its ground state (7 atoms, 9 k-points, 958 empty bands, 150 eV screening cutoff): 13 s on 16 vCPUs (Intel Xeon).", "Our DFT code, DD-RSH-CAM single point (7 atoms, 5×5×5 k-mesh): 22 s on 16 vCPUs (Intel Xeon).", "Our DFT code, DD-RSH-CAM's screened stand-in single point with band energies, 2 runs (7 atoms, 5×5×5 k-mesh): 38 s (bands at 1 k-point) and 61 s (bands at 3 k-points) on 16 vCPUs (Intel Xeon).", "Our DFT code, r²SCAN single point (7 atoms, 5×5×5 k-mesh): 8 s on 4 vCPUs (Intel Xeon).", "Our DFT code, HSE06 single point with band energies (7 atoms, 5×5×5 k-mesh, bands at 3 k-points): 27 s on 16 vCPUs (AMD EPYC).", "Our DFT code, r²SCAN single point with band energies (7 atoms, 6×6×6 k-mesh, bands at 4 k-points): 11 s on 4 vCPUs (Intel Xeon).", "Our DFT code, r²SCAN DFPT Γ-point phonons, permittivity and Born charges with their ground state (7 atoms, 128 k-points, further k-points of its own for the field's response): 17 s on 16 vCPUs (AMD EPYC).", "pydefect, finite-size charge corrections, 11 runs: 2 s each on 4 vCPUs, summing to 22 s.", "Its runs, timed or not, include those on the perfect crystal, and the semilocal search for the defect's structures."]}}